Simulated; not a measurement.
{"material": "amorphous Si₅₀K₂₈Zn₂₂ oxide", "family": "silicate glasses and oxynitrides", "design": {"base": "Si", "second": "K", "second_percent": 28, "third": "Zn", "third_percent": 22, "fourth": null, "fourth_percent": 0, "nitrogen": 0}, "nominal_atomic_percent": {"K": 11.86, "O": 57.63, "Si": 21.19, "Zn": 9.32}, "method": "The learned potential PET-MAD-S 1.6 cooled 6 melts of about 101 atoms (starting temperature 3600 to 4000 K) at 79 to 87 K/ps, with its pressure corrected to DFT's, to 45% of their starting temperature, and then to 300 K in a few ps. r²SCAN+rVV10 then relaxed each glass's atoms and volume at 0 K. Springs kept the hot anions from pairing. So fast a quench leaves more disorder than a real glass has, and the composition may really crystallise or unmix. VASP then calculated the cells in r²SCAN+rVV10 at one k-point, without spin. A cell counts as relaxed if no force is over 0.15 eV/Å. A learned potential proposes how the ions follow a strain or a field, and directions in which it slides are pinned. That can leave one cell's modulus a fifth too high. The moduli are Voigt's averages, an upper bound. Neighbours are counted within 1.32 times the cation's usual distance to its three nearest anions, and their means are over the cations. The mean bond length averages each kind of bond's median. The formation energy is from the elements' crystals and molecules, whose runs had their own cutoff and k-meshes, with no correction. The electrons' responses are plain r²SCAN's. The spectrum is of independent electrons on a finer mesh, with the empty bands raised by HSE06's shift. Tauc's line is fitted where α is 30,000 to 200,000 per cm, and no gap is given where it ends well below the cells' lowest transitions. The index is at 633 nm, from ε∞ in a finite field, with that spectrum's dispersion.", "check_against_measurements": {"summary": "Against measurements on dense films and bulk glasses of oxides and oxynitrides, this method's mean error, and its root-mean-square error in a change, were: density 1% low and 5% (45 cases); Young's modulus 18% low and 21% (29 cases); index 1% high and 3% (34 cases); dielectric constant κ 3% low and 37% (76 cases); Tauc gap 13% low and 23% (31 cases, and 1 with no value). Over amorphous materials of all sorts, they were 1% high and 2% for 50 bond lengths, and 1% high and 13% for 53 coordination numbers. No formation energy or thermal conductivity was compared.", "properties": {"density": {"bar": "met", "least_change_taken_as_resolved": "12%"}, "Young's modulus": {"bar": "missed, with an error in a change of 21% (23% among films), against a bar of 11% and 64% for predicting no change", "least_change_taken_as_resolved": "26%"}, "refractive index": {"bar": "missed, with an error in a change of 4.1% among films, against a bar of 3.5% and 19% for predicting no change", "least_change_taken_as_resolved": "7%"}, "dielectric constant κ": {"bar": "missed, with an error in a change of 37% (45% among films), against a bar of 15% and 90% for predicting no change", "least_change_taken_as_resolved": "57%"}, "Tauc gap": {"bar": "missed, with an error in a change of 23%, against a bar of 9% and 39% for predicting no change", "least_change_taken_as_resolved": "26%"}, "mean bond length": {"bar": "missed, with an error in a change of 2.7% among films, against a bar of 2% and 22% for predicting no change", "least_change_taken_as_resolved": "4%"}, "mean coordination number": {"bar": "missed, with an error in a change of 13% (15% among films), against a bar of 10% and 69% for predicting no change", "least_change_taken_as_resolved": "17%"}}}, "density_g_per_cm3": {"mean": 2.709, "standard_error": 0.045, "cells": 6}, "youngs_modulus_gpa": {"mean": 42.183, "standard_error": 3.8, "cells": 6}, "refractive_index": {"mean": 1.53, "standard_error": 0.012, "cells": 4}, "static_dielectric_constant": {"mean": 6.245, "standard_error": 0.102, "cells": 4}, "tauc_gap_ev": {"mean": 4.583, "standard_error": 0.038, "cells": 4}, "mean_coordination": {"mean": 4.719, "standard_error": 0.042, "cells": 6}, "mean_bond_length_angstrom": {"mean": 2.163, "standard_error": 0.008, "cells": 6}, "formation_energy_ev_per_atom": {"mean": -2.581, "standard_error": 0.009, "cells": 6}, "reuss_lower_bound_on_youngs_modulus_gpa": 36.755, "neighbours": {"K": {"O": {"number": 6.597, "median_distance_angstrom": 2.837}}, "O": {"K": {"number": 1.365, "median_distance_angstrom": 2.837}, "Si": {"number": 1.477, "median_distance_angstrom": 1.63}, "Zn": {"number": 0.629, "median_distance_angstrom": 1.953}}, "Si": {"O": {"number": 4.016, "median_distance_angstrom": 1.63}}, "Zn": {"O": {"number": 3.911, "median_distance_angstrom": 1.953}}}, "spectrum": {"note": "Near and below the gap it includes the defect states that so fast a quench leaves.", "photon_energy_ev": [3.6, 4.1, 4.6, 5.1, 5.6, 6.1, 6.6, 7.1, 7.6], "epsilon_2": [0.0, 0.0, 0.006, 0.06, 0.094, 0.201, 0.341, 0.449, 0.577]}, "notes_on_the_results": {"remarks": ["HSE06's highest filled and lowest empty levels at Γ, which may be a defect's, lie 4.72, 4.84, 4.51, 4.55 eV apart in the cells. It puts the six levels on each side of the gap 1.14 eV further apart, on average, than r²SCAN does.", "Tauc's line is fitted to the cells' mean r²SCAN spectrum of independent electrons, raised by that much, where α is 30,000 to 200,000 cm⁻¹. α first reaches 10,000 cm⁻¹ at 5.35 eV and 100,000 cm⁻¹ at 7.20 eV.", "The cells' own indices are 1.504, 1.515, 1.543, 1.557, and those cells' mean density is 2.714 g/cm³."]}, "run_times": ["melt and quench on the learned potential PET-MAD-S 1.6 (with VASP's single points, to correct its pressure), 6 runs (99 to 102 atoms): 6,572 to 10,178 s each on 4 vCPUs (AMD EPYC).", "r²SCAN+rVV10 relaxation in VASP, 6 runs (99 to 102 atoms): 1,493 to 5,429 s each on 16 vCPUs (AMD EPYC, Intel Xeon).", "r²SCAN response to a field in VASP, 4 runs (99 to 102 atoms): 1,431 to 3,577 s each on 16 vCPUs (AMD EPYC, Intel Xeon).", "r²SCAN response to a field in VASP (again, by damped steps, as the Born charges had missed their sum rule) (99 atoms): 2,224 s on 16 vCPUs (Intel Xeon).", "r²SCAN+rVV10 force constants in VASP, 4 runs (99 to 102 atoms): 1,281 to 2,430 s each on 16 vCPUs (AMD EPYC, Intel Xeon).", "r²SCAN+rVV10 elastic constants in VASP, 6 runs (99 to 102 atoms): 2,686 to 4,143 s each on 16 vCPUs (AMD EPYC).", "HSE06 levels in VASP, 4 runs (99 to 102 atoms): 268 to 402 s each on 16 vCPUs (AMD EPYC, Intel Xeon).", "r²SCAN optical spectrum in VASP, 4 runs (99 to 102 atoms): 869 to 1,607 s each on 16 vCPUs (AMD EPYC)."]}